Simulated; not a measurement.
{"formula": "Yb2O2S", "space_group": "P-3m1", "property": "infrared spectrum", "method": {"name": "PBEsol+U (U = 5.4 eV on Yb), from the harmonic vibrations at Γ and the Born charges", "program": "dft", "known_error": "In our tests of r²SCAN on 200 measured infrared and Raman lines of 41 crystals, half of the frequencies were within 1.6% and nine in ten within 7%, soft ones worst, but no intensity was compared with a measurement; none of those tests was on a magnet or was in PBEsol+U."}, "notes": ["By symmetry, the optical modes are 2A1g + 2Eg, seen in Raman spectra alone; and 2A2u + 2Eu, seen in infrared spectra alone.", "Only a few kinds of bond are examined in naming a mode's motion, so it may also stretch others.", "The lines are at their harmonic, transverse frequencies. Stability away from Γ wasn't calculated. Intensities are areas, averaged over directions and for a mole of the formula as it's written. A relative one has the largest as 100, and is null where symmetry forbids the line. Brackets give the direction of the field that is absorbed. Only the main shares of the kinetic energy are given.", "The remaining notes are on the crystal's structure and ground state.", "r²SCAN binds trivalent Yb too weakly, by about 0.6 eV for each Yb atom beyond its usual error, and divalent YbCl₂ by 0.4, in our tests against measurement. It also puts Yb's filled 4f levels too high, which narrows the gap of a compound of divalent Yb or closes it.", "The ground state's two gaps alone don't show whether spin–orbit coupling has inverted the bands.", "Beside the open 4f shell of trivalent Ce, Eu or Yb, the gap in r²SCAN usually opens at the 4f levels, and was 4 to 8 times too narrow in our tests on five oxides.", "r²SCAN can choose the wrong magnetic order, or give one to a crystal that really has none."], "caution": "Some of these results are doubtful; see the notes after them.", "structure": {"cell": {"a": 3.726, "c": 6.475}, "sites": [["Yb", "2d", "1/3", "2/3", 0.2822], ["O", "2d", "1/3", "2/3", 0.6296], ["S", "1a", 0, 0, 0]], "relaxed_in": "r²SCAN", "starting_structure": "a calculated one from the Materials Project"}, "values": {"infrared_active_lines": 4, "strongest_line_cm-1": 387, "its_intensity_km_per_mol": 1708, "total_intensity_km_per_mol": 3491, "highest_polar_longitudinal_frequency_cm-1": 533, "lines": [{"frequency_cm-1": 104, "symmetry": "Eg", "relative_intensity": null, "raman_active": true, "kinetic_energy": "Yb 98%"}, {"frequency_cm-1": 182, "symmetry": "A1g", "relative_intensity": null, "raman_active": true, "kinetic_energy": "Yb 99%"}, {"frequency_cm-1": 206, "symmetry": "Eu (⊥ c)", "relative_intensity": 31, "raman_active": false, "kinetic_energy": "S 91%"}, {"frequency_cm-1": 246, "symmetry": "A2u (∥ c)", "relative_intensity": 40, "raman_active": false, "kinetic_energy": "S 74%"}, {"frequency_cm-1": 387, "symmetry": "Eu (⊥ c)", "relative_intensity": 100, "raman_active": false, "kinetic_energy": "O 92%", "motion": "stretches Yb–O"}, {"frequency_cm-1": 437, "symmetry": "A2u (∥ c)", "relative_intensity": 33, "raman_active": false, "kinetic_energy": "O 80%, S 18%", "motion": "stretches Yb–O"}, {"frequency_cm-1": 453, "symmetry": "Eg", "relative_intensity": null, "raman_active": true, "kinetic_energy": "O 98%", "motion": "stretches Yb–O"}, {"frequency_cm-1": 473, "symmetry": "A1g", "relative_intensity": null, "raman_active": true, "kinetic_energy": "O 99%", "motion": "stretches Yb–O"}]}, "ground_state": {"method": "r²SCAN", "program": "dft", "energy_above_hull_meV_per_atom": 0, "magnetic_order": "antiferromagnetic", "kind_of_order_is_decided_in_this_method": false}, "notes_on_the_results": {"notes": ["In r²SCAN the gap is under 0.3 eV, so the crystal was relaxed again in PBEsol+U, with a U of 5.4 eV on Yb. These results are for that crystal, and the structure that is given is the one from which it began. The new cell is 2.3% smaller, and its gap on the k-mesh is 0.54 eV.", "The Born charges, as means over directions and each element's atoms, are 3.75 for Yb, −2.65 for O and −2.20 for S.", "Spin–orbit coupling may invert the bands, and these values, which leave it out, could then be far off.", "The remaining notes are on the crystal's structure and ground state.", "The magnetic order is undecided, since the lowest states are too close to rank with confidence."]}, "run_times": {"this_property": ["PBEsol+U single point, 6 runs (10 atoms, spin-polarised): from 6 s (36 k-points, light settings) to 40 s (288 k-points) on 4 vCPUs (Intel Xeon), summing to 1.9 min.", "PBEsol+U search for the lowest filling of the orbitals, 2 runs (10 atoms, 36 k-points, spin-polarised, light settings): 6 to 54 s each on 4 vCPUs (Intel Xeon).", "PBEsol+U relaxation (10 atoms, 144 k-points, spin-polarised, 6 steps): 85 s on 4 vCPUs (Intel Xeon).", "PBEsol+U single point with band energies (10 atoms, 300 k-points, bands at 116 k-points, spin-polarised): 25 s on 16 vCPUs (Intel Xeon).", "PBEsol+U single point with band energies, 2 runs (10 atoms, 300 k-points, spin-polarised): 25 s (bands at 7 k-points) and 27 s (bands at 14 k-points) on 4 vCPUs (Intel Xeon).", "PBEsol+U DFPT Γ-point phonons, permittivity and Born charges with their ground state (10 atoms, 300 k-points, 400-point k-mesh for the field's response in a reduced basis, spin-polarised): 13 min on 16 vCPUs (Intel Xeon).", "Together these used 4.0 vCPU-hours."]}}